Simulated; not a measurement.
{"formula": "Na2CmF6", "space_group": "P-3", "property": "relaxed structure and formation energy", "method": {"name": "r²SCAN", "program": "dft", "known_error": "On compounds of Pa to Cm in our tests, with or without rVV10, it missed over 50 measured formation enthalpies by 0.07 to 0.08 eV per atom and 147 volumes by 2.2% on average."}, "notes": ["DFT took every step of the relaxation. No distortion of lower symmetry was looked for, except any that an order of spins or orbitals brings, so the crystal may be unstable against one.", "The values with spin–orbit coupling rest on a further run, with no atom moved and the spins started along c. All the others leave it out. With Pa to Cm we haven't tested the coupling's effect on the formation energy against measurement, and it can differ much between functionals and between programs.", "The hull is built from a list of measured and predicted phases of these elements, in the same method. Most of those were relaxed by a learned potential and then loosely by DFT, which in a few left the potential's cell as it was.", "In our tests the cohesive energies of Th to Cm missed by up to 1 eV per atom.", "The density takes Cm's mass number as 247.", "A label such as Na1 counts that element's sites, in the structure's order.", "The formation energy is relative to bcc Na, antiferromagnetic distorted double hcp Cm and F₂ molecules.", "Nearly all the compounds of Cm from which the hull is built are copies of like elements' compounds, so a missing competing phase is likelier than usual.", "A partly filled 5f shell has several states in r²SCAN, and a calculation can end in one that is up to 0.1 eV per atom above the lowest, with another gap and another ranking of the magnetic orders.", "The moments on curium are the spins alone, without the orbital moment, which opposes the spin and is usually as large or larger. The real moments on curium, and their order, may be quite different, or they may vanish.", "Curium has no stable isotope, so this crystal is radioactive.", "r²SCAN can choose the wrong magnetic order, or give one to a crystal that really has none."], "structure": {"cell": {"a": 6.021, "c": 7.085}, "sites": [["Na", "1a", 0, 0, 0], ["Na", "1b", 0, 0, 0.5], ["Na", "2d", "1/3", "2/3", 0.1335], ["Cm", "2d", "1/3", "2/3", 0.6474], ["F", "6g", 0.0723, 0.3879, 0.391], ["F", "6g", 0.0847, 0.3781, 0.8529]], "relaxed_in": "r²SCAN", "before_relaxation": {"source": "a guess, made by putting other elements into another crystal's structure, with its cell estimated from like compounds, by learned potentials and a fit to DFT's volumes", "space_group": "P-3", "cell": {"a": 5.976, "c": 7.068}, "sites": [["Na", "1a", 0, 0, 0], ["Na", "1b", 0, 0, 0.5], ["Na", "2d", "1/3", "2/3", 0.1274], ["Cm", "2d", "1/3", "2/3", 0.6437], ["F", "6g", 0.0798, 0.3917, 0.3921], ["F", "6g", 0.0924, 0.3815, 0.8542]]}}, "values": {"formation_energy_eV_per_atom": -3.296, "energy_above_hull_meV_per_atom": 0, "cohesive_energy_eV_per_atom": 4.54, "band_gap_eV": 0.26, "gap_is_direct": false, "least_direct_gap_eV": 0.32, "density_g_per_cm3": 6.08, "volume_Å3_per_atom": 12.36, "magnetic_order": "ferromagnetic", "kind_of_order_is_decided_in_this_method": true, "net_moment_μB_per_formula_unit": 6.0, "formation_energy_with_spin_orbit_eV_per_atom": -3.33, "band_gap_with_spin_orbit_eV": 0.26, "dimensions_of_bonding": 3, "is_polar": false, "nearest_neighbours_Å": {"Cm–F": 2.19, "Na–F": 2.29}, "neighbours": {"Na1": "6 F at 2.32 Å [NaF₆ octahedron, angles 79 to 101°]", "Na2": "6 F at 2.29 Å", "Na3": "9 F (3 at 2.40, 3 at 2.45 and 3 at 2.57 Å) [NaF₉ tricapped trigonal prism]", "Cm": "9 F (3 at 2.19, 3 at 2.31 and 3 at 2.44 Å) [CmF₉ tricapped trigonal prism]", "F1": "2 Na at 2.29 and 2.45 Å and 2 Cm at 2.31 and 2.44 Å", "F2": "1 Cm at 2.19 Å and 3 Na (1 at 2.32, 1 at 2.40 and 1 at 2.57 Å)"}, "shortest_distances_of_other_pairs_Å": {"Na–Cm": 3.44, "Na–Na": 3.54}, "lowest_mixture_of_other_formulas": [{"formula": "Na3CmF8", "space_group": "I4/mmm", "share_of_atoms": 0.667, "formation_energy_eV_per_atom": -2.992, "structure_is_by_analogy": true}, {"formula": "NaCmF4", "space_group": "P3", "share_of_atoms": 0.333, "formation_energy_eV_per_atom": -3.856, "structure_is_by_analogy": true}], "energy_above_that_mixture_meV_per_atom": -16}, "notes_on_the_results": {"notes": ["Through its 6 F, Na1 shares edges with 6 Na, and corners with 6 Cm. Through its 6 F, Na2 shares edges with 6 Cm, and corners with 6 Na (Na–F–Na 133°). Through its 9 F, Na3 shares faces with 2 Cm, edges with 6 Na and 3 Cm, and corners with 3 Na. Through its 9 F, Cm shares faces with 2 Na, edges with 6 Na and 3 Cm, and corners with 3 Na.", "Another structure of this formula, one built by analogy with a form of K₂CeF₆, in space group P-62m, lies 12 meV per atom above the crystal.", "The relaxed crystal is itself among the listed phases, one built by analogy with a form of Na₂UF₆.", "The band gap is indirect, from a point near k = (0.67, −0.33, 0.17) to A. Both edges of the gap belong to the majority spin. The least direct gap within one spin lies at A. r²SCAN puts the filled 5f levels of curium too high and the empty ones too low, so the real gap may be much wider than r²SCAN's, as it was by 1.5 to 2 eV in our tests of three dioxides. Here k is in the reciprocal axes of the conventional cell.", "Spin–orbit coupling changes the gap by at most a third, and on average narrows the direct gaps by under a third of the least one, so the bands are taken not to be inverted by it."]}, "run_times": {"relaxation_and_ground_state": ["r²SCAN single point (18 atoms, 4×4×4 k-mesh, spin-polarised): 67 s on 4 vCPUs (Intel Xeon).", "r²SCAN single point, 15 runs (spin-polarised): from 10 s (18 atoms, 192 k-points, light settings) to 5.7 min (72 atoms, 48 k-points, light settings) on 16 vCPUs, summing to 18 min.", "r²SCAN relaxation (18 atoms, 100 k-points, spin-polarised, 7 steps): 84 s on 16 vCPUs (Intel Xeon).", "r²SCAN single point with band energies, 3 runs (18 atoms, spin-polarised): from 16 s (4×4×4 k-mesh, bands at 15 k-points) to 52 s (192 k-points, bands at 106 k-points) on 16 vCPUs (Intel Xeon), summing to 95 s.", "r²SCAN+SOC single point with band energies, 2 runs (18 atoms, 4×4×4 k-mesh): 3.0 min (bands at 15 k-points) and 3.7 min (with a search for the band edges over many further k-points) on 16 vCPUs (Intel Xeon).", "Together these used 7.6 vCPU-hours."]}}